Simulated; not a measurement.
{"formula": "Cu2CdGeTeS3", "space_group": "Cm", "property": "Pockels effect", "method": {"name": "r²SCAN perturbation theory for χ⁽²⁾, the Raman tensors, the Born charges and the vibrations at Γ, in a clamped cell at 0 K and at low optical frequency", "program": "The DFT code, with our own scripts for combining those by Veithen, Gonze and Ghosez's formula", "known_error": "The error of these figures isn't known, since our tests against measurement counted no such run."}, "notes": ["Copper's filled 3d levels lie too high in r²SCAN, which often makes the gap far too narrow, so the electrons' response may be several times too large.", "The values leave out spin–orbit coupling.", "The remaining notes are on the crystal's structure and ground state.", "r²SCAN puts Cu's and Ag's filled d levels too high, so such a compound's gap is typically 0.6 to 1.1 eV too narrow, and can close."], "caution": "Some of these results are doubtful; see the notes after them.", "values": {"largest_r_pm_per_V": null, "largest_n3r_pm_per_V": null, "largest_n3r_over_the_permittivity_along_the_field_pm_per_V": null}, "structure": {"cell": {"a": 8.033, "b": 7.992, "c": 6.672, "beta": 125.58}, "sites": [["Cu", "4b", 0, 0.2234, 0], ["Cd", "2a", 0.4881, 0, 0.4547], ["Ge", "2a", 0.9656, 0, 0.4669], ["Te", "2a", 0.3575, 0, 0.7596], ["S", "2a", 0.8784, 0, 0.7346], ["S", "4b", 0.3474, 0.2754, 0.2073]], "relaxed_in": "r²SCAN", "starting_structure": "a calculated one from the Open Quantum Materials Database"}, "ground_state": {"method": "r²SCAN", "program": "dft", "energy_above_hull_meV_per_atom": 41, "magnetic_order": "none"}, "notes_on_the_results": {"notes": ["This run failed a check, so its figures are only in these notes, as calculated, and aren't given as values. In r²SCAN the least direct gap is only 0.50 eV, under our limit of 0.7 eV, below which a response of third order depends strongly on the gap, and may not be converged.", "The electrons' response keeps r²SCAN's own gap, which is about 0.5 eV on its k-mesh, though a mesh can miss the band edges. The cell is clamped, as above its acoustic resonances, so the part that a piezoelectric strain adds is left out.", "r in pm/V, with its electrons' and its ions' parts in brackets, and x along a, y along b and z normal to both: r₅₁ = −6.76 (−5.46, −1.30), r₂₃ = +5.52 (+4.87, +0.65), r₁₃ = −5.39 (−5.98, +0.59), r₄₂ = +4.91 (+4.34, +0.57), r₁₁ = −3.01 (−2.14, −0.87), r₅₃ = −2.13 (−1.49, −0.64), and the other independent entries are smaller.", "The largest coefficient for any polarisation of the light and direction of the field is 10.6 pm/V, for light polarised at θ = 53° from z and φ = 0° from x, and a field at θ = 60° from z and φ = 0° from x. The clamped permittivity along that field is 12.4.", "Of that coefficient, taken as positive, the electrons give +8.78 pm/V and the ions +1.79. The ions' largest parts come from the vibrations at 240 cm⁻¹ (+1.16 pm/V, with its kinetic energy 73% on S and 17% on Cu), 322 cm⁻¹ (+0.97 pm/V, with 85% on S and 14% on Ge) and 279 cm⁻¹ (−0.62 pm/V, with 89% on S).", "The electrons' refractive index n at low frequency is 3.021 for light polarised along b; 3.058 at θ = 84° from z and φ = 180° from x; 3.205 at θ = 6° from z and φ = 0° from x (x lies along a, and z is normal to a and b). A field E changes the refractive index n by −n³rE/2.", "The product n³r reaches 324 pm/V, for about the same light and field as r.", "The ratio of n³r to the clamped permittivity along the field reaches 26.1 pm/V, for about the same light and field as r."]}, "run_times": {"this_property": ["r²SCAN DFPT Raman tensors and χ⁽²⁾ with their ground state (8 atoms, 4×4×4 k-mesh, 384-point k-mesh for the density and further k-points of its own for the field's response): 22 min on 16 vCPUs (AMD EPYC).", "r²SCAN DFPT Γ-point phonons, permittivity and Born charges with their ground state (8 atoms, 245 k-points, further k-points of its own for the field's response): 3.0 min on 16 vCPUs (AMD EPYC).", "Together these used 6.6 vCPU-hours."]}}